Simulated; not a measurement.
{"formula": "V2WZn", "space_group": "P4/mmm", "property": "magnetic ground state among collinear orders", "method": {"name": "r²SCAN", "program": "dft", "known_error": "On metals of V to Ni other than oxides and halides in our tests, it told rightly whether a magnet has a net moment or is an antiferromagnet in 82 of 96, made strong magnets' net moments 14% too large on average, and gave moments to 13 of 22 that have no magnetic order. Its competing phases and elements may have used any of our builds. Put on one zero, their energies agreed within 0.13 meV per atom in nine of ten, but about one magnetic run in fifty ended in another state."}, "notes": ["The moments are spins alone, and a site's is that within a sphere whose radius is about 0.4 of its atom's shortest bond.", "The values with spin–orbit coupling rest on a further run, with no atom moved and the spins started along c. All the others leave it out.", "Plain r²SCAN's moments in the antiferromagnetic metals that we tested were about right where the measured ones are large, but 1 to 2 μB too high where those are about 2 μB or less. Plain r²SCAN also gives moments, small or large, to many metals that have no magnetic order."], "caution": "Some of these results are doubtful; see the notes after them.", "structure": {"cell": {"a": 3.11, "c": 5.883}, "sites": [["V", "2g", 0, 0, 0.2444], ["W", "1c", 0.5, 0.5, 0], ["Zn", "1d", 0.5, 0.5, 0.5]], "relaxed_in": "r²SCAN", "starting_structure": "a calculated one from the Alexandria database"}, "values": {"magnetic_order": "antiferromagnetic", "kind_of_order_is_decided_in_this_method": true, "net_moment_μB_per_formula_unit": 0.0, "site_moments_μB": {"V": [0.93, -0.93]}, "with_spin_orbit": {"sizes_of_spin_moments_μB": {"V": 0.92}}, "without_it_on_the_same_k_points": {"sizes_of_spin_moments_μB": {"V": 0.93}}, "list_of_orders": [{"order": "the ground state's order (spins opposed in all of the V–V pairs at 2.88 Å)", "energy_meV_per_magnetic_atom": -31}, {"order": "no moments", "energy_meV_per_magnetic_atom": 0}]}, "ground_state": {"method": "r²SCAN", "program": "dft", "energy_above_hull_meV_per_atom": 67}, "notes_on_the_results": {"notes": ["By their coarse meshes of k-points, the list's energies can be several meV off.", "Spins are opposed in all of the V–V pairs at 2.88 Å and in all at 3.01 Å. The spins form alternating (001) layers, 3.0 Å apart.", "This is the lowest state found from 20 collinear starts. The list's distances and energies, per V, are from rougher runs with fewer k-points, on one structure close to the final one. With the two compared states relaxed and with the full k-points, this state lies 26 meV per V below the state without moments."]}}